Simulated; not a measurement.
{"formula": "Sr2Nb2O7", "space_group": "Cmc2_1", "property": "second-order optical susceptibility", "method": {"name": "r²SCAN perturbation theory to third order, for the electrons at low frequency with the ions held", "program": "The DFT code, with our own scripts for the figures over directions", "known_error": "In our tests on 17 crystals with gaps over 1.5 eV in r²SCAN, a main entry was typically 15% from the one measured with infrared light and at worst 3 times it, in NaNO₂, and small entries were far rougher."}, "notes": ["The response has local fields but no excitons, and keeps r²SCAN's own gap, which is about 3.3 eV on its k-mesh, though a mesh can miss the band edges.", "d is half of χ⁽²⁾, in Voigt's notation with x, y and z along a, b and c. Symmetry, and Kleinman's at low frequency, gives the entries that aren't listed, and all change sign in the inverted crystal.", "A powder's d is Kurtz and Perry's root mean square over orientations, which ignores phase matching. The largest d is a size, without its sign.", "A direction in square brackets is a lattice vector's.", "The remaining notes are on the crystal's structure and ground state.", "In a wide-gap oxide of Ti, V, Nb, Ta, Mo or W, the gap in r²SCAN is typically 0 to 15% below the measured edge of absorption, by our tests."], "structure": {"cell": {"a": 3.961, "b": 26.88, "c": 5.736}, "sites": [["Sr", "4a", 0, 0.0515, 0], ["Sr", "4a", 0, 0.2078, 0.4339], ["Nb", "4a", 0, 0.3383, 0.4677], ["Nb", "4a", 0, 0.4419, 0.9989], ["O", "4a", 0, 0.0486, 0.5265], ["O", "4a", 0, 0.1508, 0.0029], ["O", "4a", 0, 0.2855, 0.6798], ["O", "4a", 0, 0.3001, 0.2056], ["O", "4a", 0, 0.3895, 0.7947], ["O", "4a", 0, 0.4073, 0.3027], ["O", "4a", 0, 0.4924, 0.752]], "relaxed_in": "r²SCAN", "starting_structure": "a measured one from the Crystallography Open Database"}, "values": {"powder_d_pm_per_V": 4.4, "largest_d_with_pump_and_harmonic_polarised_alike_pm_per_V": 7.03, "light_polarised_for_that_d": "along [101]", "d_pm_per_V": {"d33": 6.53, "d31": 4.26, "d32": 0.39}, "refractive_indices_for_light_polarised": {"along a": 2.149, "along b": 2.021, "along c": 2.09}, "miller_ratio_pm_per_V": 0.116}, "measured": ["Measured: refractive index 2.17 (at 589 nm, greatest principal value).", "Measured: refractive index 2.06 (at 589 nm, least principal value).", "Measured: refractive index 2.16 (at 589 nm, middle principal value)."], "ground_state": {"method": "r²SCAN", "program": "dft", "energy_above_hull_meV_per_atom": 0, "magnetic_order": "none"}, "notes_on_the_results": {"notes": ["Miller's ratio is the powder's d over the cube of the mean linear susceptibility. The run bounds its own numerical error at 0.05 pm/V in an entry of d."]}, "run_times": {"this_property": ["r²SCAN DFPT Raman tensors and χ⁽²⁾ with their ground state (22 atoms, 15 k-points, 120-point k-mesh for the field's response in a reduced basis): 36 min on 16 vCPUs (AMD EPYC)."]}}